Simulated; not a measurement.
{"material": "amorphous In₄₈Sn₄₅Ga₇ oxide", "nominal_atomic_percent": {"Ga": 2.57, "In": 17.61, "O": 63.3, "Sn": 16.51}, "how_its_cells_were_made": "The learned potential PET-MAD-S 1.6 cooled 6 melts of about 100 atoms (starting temperature 3300 to 3900 K) at 79 to 220 K/ps, with its pressure corrected to DFT's, to 45% of their starting temperature, and then to 300 K in a few ps. VASP, in r²SCAN+rVV10 without spin, then relaxed each glass's atoms and volume at 0 K. Springs kept the hot anions from pairing. So fast a quench leaves more disorder than a real glass has, and the composition may really crystallise or unmix.", "cell": "Number 2 of 6. One cell's values scatter about the glass's.", "atoms_in_the_cell": {"Ga": 2, "In": 18, "O": 64, "Sn": 17}, "structure": {"method": "A learned potential's quench, last relaxed in r²SCAN+rVV10 by our DFT code.", "cubic_cell_side_angstrom": 11.026, "positions_angstrom": {"Ga": [[0.11, 8.46, 9.98], [0.39, 3.68, 3.5]], "In": [[4.47, 9.95, 1.61], [8.64, 10.6, 9.32], [3.28, 9.23, 9.15], [3.33, 1.05, 7.05], [1.04, 10.74, 0.71], [8.11, 3.92, 3.67], [10.79, 6.01, 5.27], [2.43, 1.29, 3.43], [8.62, 0.76, 5.61], [1.74, 7.54, 2.25], [1.83, 5.83, 8.58], [1.8, 3.83, 0.62], [9.79, 5.44, 9.09], [3.88, 6.52, 0.14], [8.97, 9.61, 1.52], [4.68, 3.62, 8.96], [7.18, 0.95, 2.1], [9.08, 8.17, 7.07]], "O": [[9.16, 6.04, 6.83], [1.66, 4.65, 4.26], [3.0, 3.0, 2.44], [8.37, 5.69, 2.66], [9.56, 3.72, 7.92], [3.01, 4.21, 7.81], [6.35, 6.2, 7.18], [10.6, 10.92, 5.47], [8.55, 7.65, 1.04], [11.0, 6.81, 3.23], [9.85, 0.92, 8.17], [4.25, 1.54, 8.85], [5.06, 8.44, 8.37], [2.63, 7.32, 9.66], [4.74, 10.55, 6.43], [1.78, 8.76, 4.12], [7.58, 5.16, 9.15], [10.95, 4.15, 1.71], [9.16, 5.26, 0.05], [8.19, 10.13, 6.73], [6.18, 4.76, 1.11], [3.73, 3.58, 10.94], [1.29, 1.54, 7.81], [7.68, 8.36, 8.66], [2.5, 5.65, 1.4], [10.35, 9.37, 8.28], [6.09, 7.34, 3.39], [3.72, 2.6, 5.6], [3.46, 8.19, 1.37], [4.78, 5.63, 9.48], [7.14, 0.34, 4.18], [10.58, 8.05, 5.69], [6.68, 8.41, 5.7], [6.69, 9.78, 1.94], [7.52, 0.31, 11.0], [2.69, 0.04, 1.85], [5.92, 7.35, 0.09], [6.29, 2.78, 10.14], [8.22, 2.95, 1.76], [0.11, 9.55, 2.2], [0.33, 7.33, 0.53], [3.9, 7.61, 5.7], [2.28, 9.92, 7.3], [8.81, 9.13, 3.66], [5.3, 1.33, 1.22], [4.69, 9.83, 3.75], [0.41, 1.92, 3.01], [0.72, 4.22, 9.67], [9.28, 0.59, 2.12], [10.0, 4.19, 4.52], [4.51, 10.26, 10.54], [6.99, 5.0, 5.1], [2.43, 0.28, 5.18], [9.33, 2.6, 10.46], [7.82, 2.68, 5.49], [0.68, 1.76, 0.05], [6.73, 0.15, 8.53], [5.96, 2.99, 3.33], [1.35, 5.78, 6.57], [1.47, 9.78, 9.99], [10.02, 9.87, 10.77], [11.01, 7.0, 8.83], [6.05, 3.43, 7.25], [4.48, 5.02, 5.02]], "Sn": [[6.26, 6.91, 9.08], [3.34, 9.45, 5.25], [6.9, 6.7, 1.69], [10.83, 2.48, 9.0], [5.62, 6.67, 5.35], [2.76, 4.51, 5.87], [5.71, 0.79, 10.14], [7.72, 3.87, 10.9], [10.0, 6.26, 1.56], [5.63, 3.28, 5.29], [4.79, 3.24, 1.6], [6.28, 9.65, 7.34], [10.81, 9.27, 4.16], [0.4, 10.77, 7.36], [10.11, 2.19, 1.3], [6.73, 9.39, 3.92], [7.75, 4.56, 7.05]]}}, "density": {"method": "The volume that VASP's r²SCAN+rVV10 gave after the learned potential's quench.", "known_error": "It was 4% from the measured density (root mean square) in 45 oxide glasses and dense films.", "g_per_cm3": 6.5}, "thermal_conductivity": {"method": "Calculated by the harmonic theory of Allen and Feldman, in r²SCAN+rVV10 without spin, by our plane-wave PAW DFT code. That relaxed the cell's atoms again at its volume, to 0.003 eV/Å, and found its force constants by perturbation theory, at 500 eV and Γ. They were interpolated to 4×4×4 wavevectors, with the long-ranged forces of the Born charges. A mode's diffusivity sums its couplings to the others by the heat flux, and we gave that sum's delta function a Gaussian's standard deviation of 1 meV, which is four spacings of the lower half of the modes. The modes have Bose–Einstein statistics, and the structure is frozen at every temperature. Anharmonicity, the long free paths of sound waves, any electrons' heat and a film's interfaces are left out.", "known_error": "It usually reads low, and it failed its check on films. For about 55 bulk oxide glasses at room temperature, it gave a median 0.8 of the measured value, and 0.65 to 1.1 for eight in ten. About a quarter of those were measured as diffusivities, which we multiplied by our own heat capacities. For 19 oxide and nitride films the median was 0.8 too, but that range was 0.5 to 1.6, and it predicted the changes between one laboratory's films no better than assuming none. In–Zn and In–Ga–Zn oxides read 0.45 to 0.75, and no oxide of Hf or Zr could be checked. Other temperatures are nearly unchecked, and the cold values can be much lower still, as Si₃N₄'s was at 100 K.", "at_300_k_w_per_m_k": 0.737, "along_x_y_and_z_at_300_k_w_per_m_k": [0.767, 0.72, 0.723], "by_temperature_w_per_m_k": {"100 K": 0.406, "150 K": 0.537, "200 K": 0.628, "250 K": 0.692, "300 K": 0.737, "400 K": 0.791, "500 K": 0.821, "600 K": 0.839}}, "dielectric_response": {"method": "Perturbation theory in r²SCAN+rVV10 by our DFT code, on a shifted 2×2×2 mesh, with the ions' part from the harmonic modes at Γ. One soft mode can dominate that part in a cell.", "known_error": "These weren't themselves checked against measurements. In 356 oxide cells both constants were a median 2% above those of a method in VASP, whose static constant erred by about 25% against measured oxides. That one was 1.6 to 1.8 times too high for five of nine films with much La or Zr, and only 0.4 to 0.6 of the four highest measured constants, those of Nb₂O₅, SrTa₂O₆, LaLuO₃ and a bismuth borate.", "electronic_dielectric_constant": 4.34, "static_dielectric_constant": 14.7, "mean_born_charges_e": {"Ga": 2.94, "In": 3.3, "O": -2.09, "Sn": 4.04}}, "notes_on_the_results": {"remarks": ["1 of the 6 melts showed Bragg peaks at first, and ended amorphous only when cooled again, faster."]}, "run_times": ["r²SCAN+rVV10 relaxation, perturbation theory with a field and Allen–Feldman sums in our DFT code (101 atoms): 1,188 s on 16 vCPUs (AMD EPYC)."]}